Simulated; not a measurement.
{"formula": "Li3Sr2TaN4", "space_group": "Pnnm", "property": "Bader charges", "method": {"name": "r²SCAN, with Bader's analysis of the density", "program": "our DFT code", "known_error": "In our tests on over 100 crystals, our DFT code's and VASP's mean charges of an element differed by 0.01 e in the median, and by about 0.3 e at most, in perchlorates, where our DFT code's match a calculation with all the electrons."}, "notes": ["Sites are numbered by element in the order of the structure's list, and are given only where an element's atoms differ by 0.05 e or more.", "A Bader charge is not an oxidation state: in a salt it's usually smaller, and in an alloy it also counts how the atoms share the space.", "Our own script averages the atoms' charges, and gives any maximum of the density on a bond between two like atoms of a non-metal or metalloid to those atoms.", "The values leave out spin–orbit coupling.", "The remaining notes are on the crystal's structure and ground state.", "The gap in r²SCAN is typically 20 to 30% too narrow, by our tests."], "structure": {"cell": {"a": 8.683, "b": 8.973, "c": 6.977}, "sites": [["Li", "4g", 0.2043, 0.422, 0], ["Li", "8h", 0.0205, 0.3661, 0.2388], ["Sr", "4e", 0, 0, 0.2607], ["Sr", "4g", 0.2403, 0.7525, 0], ["Ta", "4g", 0.2864, 0.1373, 0], ["N", "4g", 0.0754, 0.2217, 0], ["N", "4g", 0.4534, 0.2827, 0], ["N", "8h", 0.1975, 0.5193, 0.2653]], "relaxed_in": "r²SCAN", "starting_structure": "a calculated one from the Materials Project"}, "values": {"mean_charges_e": {"Li": 0.86, "Sr": 1.45, "Ta": 2.27, "N": -1.94}, "charges_of_unlike_sites_e": {"N1": -1.95, "N2": -1.89, "N3": -1.95}, "mean_basin_volumes_Å3": {"Li": 3.2, "Sr": 17.6, "Ta": 12.5, "N": 19.7}}, "ground_state": {"method": "r²SCAN", "program": "our DFT code", "energy_above_hull_meV_per_atom": 0, "magnetic_order": "none"}, "run_times": {"this_property": ["Our DFT code, r²SCAN single point with Bader charges (40 atoms, 72 k-points): 17 s on 16 vCPUs (AMD EPYC)."]}}